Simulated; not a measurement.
{"case": "N in place of Si at the interface of C49-TiSi₂(010) on Si(001)", "method": "The results below are calculated by density functional theory, and not measured. Each follows the name of its functional. The learned potential PET-MAD relaxed 258 starting structures. From its lowest, undistorted sites and displacements of the best, r²SCAN in our DFT code (PAW, 500 eV, Gaussian smearing of 0.1 eV) relaxed 32 to 0.02 eV/Å on a shifted 3×3 k-mesh, and gave the listed sites' values on 6×6. The slab has a dipole correction. Its two ends are held, at the distance that PET-MAD's relaxation or else the clean cell gave, unless r²SCAN's stress across it was over 0.3 GPa and so reset that. HSE06, also in our DFT code, ran on the whole cell at r²SCAN's structures. Its value is its difference from r²SCAN on 4×4, added to r²SCAN's. Taking that on 3×3 instead moves the energies and shifts that are given by up to 0.03 eV. For 5 of HSE06's sites our DFT code warned that a state with a gap or unpaired electrons might lie lower, which wasn't pursued. Band edges are the bulk crystal's in the same functional, placed in the cell by the potential at its atoms. For the lower density, only each region's lowest site, and any undistorted rival of a distorted one, were relaxed again by r²SCAN in a wider cell, with spin where they had it and values on 3×3. The meshes leave a change of under about 0.03 eV between the densities unresolved. A site has spin only where a moment is given. Nothing has spin–orbit coupling.", "check_against_measurements": "This method failed its check against measurements: r²SCAN missed 14 segregation and partition energies at silicides and germanides by 0.46 eV (root mean square), against 0.28 eV for guessing zero, though nearly all of those rest on one study each and about half weren't at equilibrium. Its shifts at the lowest site missed 22 measured changes in the effective barrier, mostly at unknown densities of dopant, by 0.26 eV, against 0.29 eV for guessing no change, and had the right sign for only 11 of the 15 that were 0.1 eV or more. No measurement tested the segregation energy from the semiconductor's interior, which site is lowest, the barriers themselves, or any value in HSE06 or at the lower density.", "numerical_checks": "In 24 cases at contacts, r²SCAN single points in VASP came within 0.08 eV of our DFT code's for one segregation energy each and any shift, and a finer k-mesh moved those by up to 0.04 eV. A longer search found no lower site for that energy but for a form of Se in Si that only a dense sheet can take. A slab thinner by a fifth moved four dopants' energies at one contact by up to 0.07 eV from the semiconductor's interior and 0.13 eV from the metal's.", "limits": "This is one ordered interface at 0 K, with one dopant atom in each cell. It has no steps, dislocations, vacancies, clusters or second phases, which can dominate a real sample, and nothing tests whether so much of the dopant would dissolve.", "interface": "Calculated figures here are r²SCAN's, unless another method is named. C49-TiSi₂ (space group Cmcm, with a = 3.53, b = 13.52 and c = 3.57 Å before straining) is laid with its (010) face on Si(001), and its [0 0 1] direction along the semiconductor's [1 3 0]. The semiconductor has r²SCAN's own lattice, and the contact is strained to fit it, by −3.4% along that direction and −2.4% across it. That leaves it under a mean compression of 8.3 GPa, which a relaxed film lacks. That stress raises a dopant's energy inside the contact by about 0.26 eV for each 5 Å³ that it adds, and does the opposite for one that shrinks the crystal. This orientation was picked because it fits a small cell, and needn't be the one in which a real film grows. The Si ends in a plane of 4 Si, with 1 bond between those atoms. The next plane has 5 Si, and the one over it 5 Ti. The bonds from the semiconductor to the contact, up to 1.2 times the sum of the covalent radii, are 6 Si–Si of 2.36 to 2.56 Å and 4 Si–Ti of 2.67 to 2.79 Å. The slab has 29 Å of the semiconductor under 17 Å of the contact. The contact's far face is held on the strained crystal's sites, and is bare. Hydrogen closes every bond of the semiconductor's far face. The learned potential PET-MAD searched over where each crystal ends and how the two lie, with single atoms of Ti and Si added or removed, and r²SCAN relaxed 10 of its lowest structures. The lowest of those was taken. Short anneals with that potential then found no lower arrangement of the same atoms, and in r²SCAN another is only 0.10 eV higher. The search may have missed a lower structure, and kept only abrupt ones, so any mixing or further reaction of the two crystals is left out. The structure wasn't compared with a measured one.", "definitions": "The segregation energy is that of the cell with N on the lowest site found at the interface, less that with it on the lowest found in one side's interior, both in place of Si. It is negative where the dopant prefers the interface, which reaches from about 3.9 Å under the boundary to 4.7 Å over it. The boundary is the height at which Si, below, meets C49-TiSi₂. The energies in sites count from that lowest site at the interface. Every cell is neutral and has one dopant, so in an interior too the dopants form a sheet. Its carriers can pass to the other side, 1 to 2 nm away, so that reference isn't a bulk crystal's at a set Fermi level. The shift is the doped cell's barrier for electrons less the clean cell's, from the electrostatic potential at the deep atoms of each side, so that it includes any band bending in the first 1 to 2 nm. The barrier for holes changes by as much the other way. A barrier lies between the Fermi level and a band edge of bulk Si, and is negative where the Fermi level is in that band. N was also tried in place of Ti or as an interstitial, with DFT only where the potential put that near the lowest. Sites that replace different atoms are compared at the chemical potentials that the crystals Si and TiSi₂ set.", "warnings": ["Some of these results are doubtful; see the notes after them."], "dopant_density_in_1e14_per_cm2": 1.69, "segregation_energy_eV": {"from the interior of Si": {"r2SCAN": -2.61, "HSE06": -2.49}, "from the interior of C49-TiSi₂": {"r2SCAN": -2.5, "HSE06": -2.64}}, "electron_barrier_shift_eV": {"r2SCAN": -0.01, "HSE06": 0.01}, "lowest_site_at_the_interface": {"relaxed_in": "r2SCAN", "place": "the first atomic layer of C49-TiSi₂", "sort": "in place of Si", "height_over_the_boundary_A": 0.9, "neighbours": "1 Si at 1.75 Å and 4 Ti at 2.20 to 2.49 Å", "replaces_atom": 82}, "partition_energy_eV": {"inside C49-TiSi₂ less inside Si": {"r2SCAN": -0.11, "HSE06": 0.15}}, "barriers_eV": {"r2SCAN": {"clean": {"for electrons": 0.4, "for holes": 0.38}, "doped": {"for electrons": 0.39, "for holes": 0.39}}, "HSE06": {"clean": {"for electrons": 0.53, "for holes": 0.62}, "doped": {"for electrons": 0.54, "for holes": 0.61}}}, "at_a_lower_density_in_r2SCAN": {"dopant_density_in_1e14_per_cm2": 0.84, "segregation_energy_eV": {"from the interior of Si": -2.63, "from the interior of C49-TiSi₂": -2.41}, "electron_barrier_shift_eV": 0.03, "neighbours_at_the_interface": "1 Si at 1.75 Å and 4 Ti at 2.14 to 2.55 Å"}, "over_all_sorts_of_site_in_r2SCAN": {"lowest_sort": {"at the interface": "as an interstitial", "inside Si": "as an interstitial", "inside C49-TiSi₂": "as an interstitial"}, "segregation_energy_eV": {"from the interior of Si": -2.7, "from the interior of C49-TiSi₂": -2.54}, "electron_barrier_shift_eV": 0.03}, "sites": [{"relaxed_in": "r2SCAN", "place": "the interior of Si", "sort": "in place of Si", "height_over_the_boundary_A": -15.8, "neighbours": "4 Si at 2.02 Å", "replaces_atom": 43, "counts_as_the_interface": false, "energy_eV": {"r2SCAN": 2.61, "HSE06": 2.49}}, {"relaxed_in": "r2SCAN", "place": "the interior of Si", "sort": "in place of Si", "height_over_the_boundary_A": -15.5, "neighbours": "3 Si at 1.82 to 1.86 Å", "replaces_atom": 43, "moved_off_that_site_A": 0.5, "moment_muB": {"r2SCAN": 1.0}, "counts_as_the_interface": false, "energy_eV": {"r2SCAN": 2.61}}, {"relaxed_in": "r2SCAN", "place": "the interior of Si", "sort": "as an interstitial", "height_over_the_boundary_A": -15.0, "neighbours": "2 Si at 1.63 to 1.64 Å", "counts_as_the_interface": false, "energy_eV": {"r2SCAN": 2.57}, "raises_the_upper_ends_levels_against_the_lowers_by_eV": {"r2SCAN": -0.38}}, {"relaxed_in": "r2SCAN", "place": "the interior of Si", "sort": "as an interstitial", "height_over_the_boundary_A": -14.7, "neighbours": "3 Si at 1.72 to 1.82 Å", "moment_muB": {"r2SCAN": 1.0}, "counts_as_the_interface": false, "energy_eV": {"r2SCAN": 2.46}}, {"relaxed_in": "r2SCAN", "place": "the sixth atomic layer of Si", "sort": "in place of Si", "height_over_the_boundary_A": -7.7, "neighbours": "4 Si at 2.00 to 2.05 Å", "replaces_atom": 58, "counts_as_the_interface": false, "energy_eV": {"r2SCAN": 2.56}}, {"relaxed_in": "r2SCAN", "place": "the third atomic layer of Si", "sort": "in place of Si", "height_over_the_boundary_A": -4.0, "neighbours": "3 Si at 1.82 to 1.86 Å", "replaces_atom": 91, "moved_off_that_site_A": 0.6, "largest_move_of_another_atom_A": 1.2, "counts_as_the_interface": true, "energy_eV": {"r2SCAN": 2.01, "HSE06": 1.91}, "electron_barrier_shift_eV": {"r2SCAN": -0.11, "HSE06": -0.11}}, {"relaxed_in": "r2SCAN", "place": "the first atomic layer of Si", "sort": "in place of Si", "height_over_the_boundary_A": -1.3, "neighbours": "3 Si at 1.79 to 1.80 Å", "replaces_atom": 87, "moved_off_that_site_A": 1.0, "counts_as_the_interface": true, "energy_eV": {"r2SCAN": 0.42}, "electron_barrier_shift_eV": {"r2SCAN": 0.05}}, {"relaxed_in": "r2SCAN", "place": "the first atomic layer of Si", "sort": "in place of Si", "height_over_the_boundary_A": -1.3, "neighbours": "3 Si at 1.76 to 1.83 Å", "replaces_atom": 81, "moved_off_that_site_A": 0.6, "largest_move_of_another_atom_A": 0.7, "counts_as_the_interface": true, "energy_eV": {"r2SCAN": 0.29}, "electron_barrier_shift_eV": {"r2SCAN": 0.08}}, {"relaxed_in": "r2SCAN", "place": "the interface", "sort": "as an interstitial", "height_over_the_boundary_A": 0.6, "neighbours": "2 Si at 1.74 Å and 2 Ti at 2.10 Å", "counts_as_the_interface": true, "energy_eV": {"r2SCAN": -0.24, "HSE06": -0.37}, "electron_barrier_shift_eV": {"r2SCAN": 0.03, "HSE06": 0.03}}, {"relaxed_in": "r2SCAN", "place": "the first atomic layer of C49-TiSi₂", "sort": "in place of Si", "height_over_the_boundary_A": 0.9, "neighbours": "1 Si at 1.75 Å and 4 Ti at 2.20 to 2.49 Å", "replaces_atom": 82, "counts_as_the_interface": true, "energy_eV": {"r2SCAN": 0.0, "HSE06": 0.0}, "electron_barrier_shift_eV": {"r2SCAN": -0.01, "HSE06": 0.01}}, {"relaxed_in": "r2SCAN", "place": "the first atomic layer of C49-TiSi₂", "sort": "in place of Si", "height_over_the_boundary_A": 0.9, "neighbours": "1 Si at 1.78 Å and 3 Ti at 2.08 to 2.45 Å", "replaces_atom": 94, "moved_off_that_site_A": 0.4, "counts_as_the_interface": true, "energy_eV": {"r2SCAN": 0.61}, "electron_barrier_shift_eV": {"r2SCAN": 0.05}}, {"relaxed_in": "r2SCAN", "place": "the interior of C49-TiSi₂", "sort": "in place of Si", "height_over_the_boundary_A": 7.4, "neighbours": "2 Si at 1.92 Å and 6 Ti at 2.44 to 2.65 Å", "replaces_atom": 132, "moved_off_that_site_A": 0.5, "counts_as_the_interface": false, "energy_eV": {"r2SCAN": 2.5, "HSE06": 2.64}}, {"relaxed_in": "r2SCAN", "place": "the interior of C49-TiSi₂", "sort": "as an interstitial", "height_over_the_boundary_A": 12.5, "neighbours": "3 Si at 1.89 to 1.90 Å and 2 Ti at 1.94 Å", "counts_as_the_interface": false, "energy_eV": {"r2SCAN": 2.3}}], "change_in_an_electrons_potential_energy": {"about": "In r²SCAN, with the dopant on that lowest site: the median over the other atoms in slices of 4 Å, against the deep atoms of Si.", "height_over_the_boundary_A": [-29, -26, -23, -19, -14, -10, -6, -2, 3, 7, 10, 14, 17], "eV": [0.0, 0.0, 0.0, 0.0, 0.0, 0.0, 0.0, 0.0, -0.04, 0.0, 0.0, 0.01, 0.01]}, "structures": {"about": "Cartesian positions in Å, both relaxed in r²SCAN. The doped one has the lowest site at the interface, and began from PET-MAD's relaxed structure. Atoms count from 1.", "cell": [[7.6993, 0.0, 0.0], [0.0, 7.6993, 0.0], [0.0, 0.0, 61.1547]], "boundary_z": 37.22, "held_atoms": [1, 2, 9, 10, 17, 18, 25, 26, 33, 34, 35, 36, 37, 38, 39, 40, 141, 143, 144, 149, 151, 152, 157, 159, 160, 165, 167, 168, 173, 175, 176], "clean": ["Si 3.557 3.854 7.873", "Si 3.905 5.779 9.159", "Si 5.825 1.930 10.520", "Si 5.788 3.855 11.880", "Si 0.014 0.005 13.240", "Si 0.016 1.930 14.601", "Si 1.941 5.780 15.962", "Si 1.941 0.005 17.323", "Si 3.558 0.004 7.873", "Si 3.905 1.929 9.159", "Si 5.825 5.779 10.520", "Si 5.788 0.005 11.880", "Si 0.014 3.855 13.240", "Si 0.016 5.780 14.601", "Si 1.941 1.930 15.962", "Si 1.941 3.856 17.323", "Si 7.406 3.855 7.877", "Si 0.056 5.780 9.162", "Si 1.976 1.930 10.520", "Si 1.939 3.855 11.880", "Si 3.864 0.005 13.241", "Si 3.866 1.930 14.602", "Si 5.791 5.780 15.963", "Si 5.791 0.006 17.325", "Si 7.405 0.005 7.877", "Si 0.055 1.930 9.162", "Si 1.977 5.780 10.520", "Si 1.939 0.005 11.880", "Si 3.864 3.855 13.241", "Si 3.866 5.780 14.602", "Si 5.791 1.930 15.963", "Si 5.791 3.855 17.325", "H 2.084 3.853 7.670", "H 4.124 3.854 6.500", "H 2.085 0.004 7.669", "H 4.125 0.004 6.500", "H 0.270 3.855 6.503", "H 5.932 3.857 7.678", "H 5.931 0.006 7.679", "H 0.269 0.005 6.503", "Si 3.865 3.856 18.685", "Si 3.865 5.781 20.047", "Si 5.790 1.931 21.404", "Si 5.790 3.855 22.765", "Si 0.012 0.007 24.131", "Si 0.013 1.932 25.493", "Si 1.941 5.781 26.832", "Si 1.935 7.697 28.195", "Si 3.852 3.857 29.578", "Si 3.865 0.006 18.685", "Si 3.864 1.931 20.046", "Si 5.791 5.781 21.406", "Si 5.791 0.008 22.765", "Si 0.011 3.855 24.130", "Si 0.007 5.780 25.491", "Si 1.941 1.932 26.847", "Si 1.947 3.865 28.195", "Si 3.840 0.003 29.572", "Si 0.017 3.856 18.685", "Si 0.017 5.780 20.047", "Si 1.941 1.931 21.411", "Si 1.941 3.857 22.774", "Si 3.871 0.007 24.130", "Si 3.869 1.931 25.493", "Si 5.791 5.781 26.871", "Si 5.788 0.012 28.233", "Si 0.042 3.861 29.572", "Si 0.017 0.006 18.685", "Si 0.018 1.931 20.046", "Si 1.941 5.781 21.410", "Si 1.941 0.006 22.774", "Si 3.869 3.856 24.131", "Si 3.875 5.782 25.491", "Si 5.791 1.931 26.862", "Si 5.794 3.851 28.233", "Si 0.031 0.006 29.578", "Si 3.858 5.783 30.941", "Si 5.791 1.932 32.186", "Si 5.746 3.801 33.576", "Si 7.690 7.697 35.047", "Si 0.005 1.911 36.420", "Si 3.450 6.584 38.231", "Si 3.818 1.926 30.931", "Si 5.791 5.782 32.290", "Si 5.836 0.063 33.577", "Si 7.598 3.819 35.003", "Si 7.041 5.776 36.259", "Si 1.941 1.935 37.767", "Si 0.025 5.780 30.941", "Si 1.941 1.932 32.390", "Si 1.907 3.900 33.739", "Si 3.984 0.047 35.004", "Si 3.878 1.955 36.421", "Si 6.501 0.504 38.177", "Si 0.065 1.937 30.931", "Si 1.941 5.782 32.319", "Si 1.975 7.664 33.739", "Si 3.892 3.867 35.048", "Si 4.540 5.789 36.260", "Si 5.080 3.367 38.178", "Ti 1.166 7.320 38.961", "Ti 6.557 0.385 42.940", "Si 1.170 7.319 43.556", "Si 7.329 6.559 40.881", "Si 0.401 1.165 40.927", "Ti 4.208 1.212 38.957", "Ti 1.941 1.936 42.971", "Si 4.256 1.167 43.559", "Si 2.696 0.401 40.921", "Si 3.481 2.706 40.927", "Ti 2.716 4.250 38.961", "Ti 0.389 5.016 42.934", "Si 2.711 4.252 43.556", "Si 1.185 3.470 40.921", "Si 1.941 5.785 40.912", "Ti 7.373 2.658 38.957", "Ti 5.024 3.486 42.940", "Si 7.325 2.704 43.559", "Si 5.790 1.936 40.916", "Si 6.557 4.242 40.883", "Ti 5.791 5.785 38.748", "Ti 3.493 6.555 42.934", "Si 5.790 5.785 43.573", "Si 4.252 5.012 40.881", "Si 5.024 7.328 40.883", "Si 0.433 4.986 38.231", "Ti 2.710 0.396 45.803", "Si 0.400 1.162 45.160", "Ti 5.790 1.936 45.805", "Si 3.481 2.709 45.160", "Ti 4.252 5.016 45.806", "Si 1.941 5.785 45.165", "Ti 1.171 3.476 45.803", "Si 6.561 4.243 45.169", "Ti 7.329 6.555 45.806", "Si 5.020 7.327 45.169", "Ti 0.401 1.166 49.816", "Si 2.710 0.396 50.507", "Si 1.171 7.326 47.814", "Si 1.941 1.936 47.817", "Ti 4.250 1.166 52.649", "Si 1.941 1.936 52.151", "Si 2.711 0.397 54.654", "Si 3.480 2.706 54.655", "Ti 3.481 2.706 49.816", "Si 5.790 1.936 50.507", "Si 4.251 1.166 47.815", "Si 5.020 3.476 47.819", "Ti 7.330 2.706 52.649", "Si 5.020 3.476 52.151", "Si 5.790 1.936 54.654", "Si 6.560 4.246 54.655", "Ti 1.941 5.786 49.816", "Si 4.250 5.016 50.507", "Si 2.710 4.246 47.814", "Si 3.480 6.557 47.819", "Ti 5.790 5.786 52.649", "Si 3.481 6.556 52.150", "Si 4.250 5.016 54.654", "Si 5.020 7.326 54.655", "Ti 6.560 4.246 49.818", "Si 1.171 3.476 50.507", "Si 7.330 2.706 47.815", "Si 0.401 5.015 47.819", "Ti 2.710 4.246 52.649", "Si 0.401 5.016 52.150", "Si 1.171 3.476 54.654", "Si 1.941 5.786 54.655", "Ti 5.021 7.326 49.818", "Si 7.330 6.556 50.507", "Si 5.790 5.786 47.816", "Si 6.561 0.396 47.819", "Ti 1.171 7.326 52.649", "Si 6.560 0.396 52.151", "Si 7.330 6.556 54.654", "Si 0.401 1.166 54.655"], "doped": ["Si 3.557 3.854 7.995", "Si 3.905 5.779 9.281", "Si 5.821 1.955 10.642", "Si 5.768 3.886 12.002", "Si -0.011 0.056 13.362", "Si -0.021 1.987 14.724", "Si 1.900 5.856 16.085", "Si 1.887 0.089 17.446", "Si 3.558 0.004 7.995", "Si 3.905 1.929 9.281", "Si 5.821 5.804 10.642", "Si 5.768 0.036 12.002", "Si -0.011 3.905 13.362", "Si -0.021 5.836 14.724", "Si 1.900 2.007 16.085", "Si 1.887 3.938 17.447", "Si 7.406 3.855 7.999", "Si 0.056 5.780 9.284", "Si 1.972 1.955 10.642", "Si 1.919 3.886 12.002", "Si 3.839 0.056 13.363", "Si 3.829 1.987 14.724", "Si 5.750 5.856 16.086", "Si 5.736 0.089 17.448", "Si 7.405 0.005 7.999", "Si 0.055 1.930 9.283", "Si 1.973 5.805 10.642", "Si 1.919 0.036 12.002", "Si 3.839 3.905 13.363", "Si 3.829 5.837 14.724", "Si 5.750 2.007 16.086", "Si 5.736 3.938 17.448", "H 2.084 3.853 7.792", "H 4.124 3.854 6.622", "H 2.085 0.004 7.791", "H 4.125 0.004 6.622", "H 0.270 3.855 6.625", "H 5.932 3.857 7.800", "H 5.931 0.006 7.801", "H 0.269 0.005 6.624", "Si 3.807 3.958 18.809", "Si 3.794 5.890 20.170", "Si 5.715 2.059 21.530", "Si 5.701 3.991 22.890", "Si -0.080 0.159 24.257", "Si -0.091 2.093 25.615", "Si 1.829 5.961 26.967", "Si 1.812 7.890 28.326", "Si 3.725 4.055 29.709", "Si 3.807 0.108 18.808", "Si 3.793 2.039 20.171", "Si 5.715 5.909 21.530", "Si 5.703 0.141 22.891", "Si -0.080 4.011 24.254", "Si -0.098 5.940 25.620", "Si 1.833 2.111 26.970", "Si 1.824 4.044 28.326", "Si 3.721 0.215 29.694", "Si -0.041 3.958 18.809", "Si -0.054 5.889 20.170", "Si 1.865 2.059 21.536", "Si 1.852 3.992 22.896", "Si 3.778 0.160 24.256", "Si 3.764 2.093 25.615", "Si 5.679 5.960 26.997", "Si 5.665 0.204 28.349", "Si -0.087 4.061 29.702", "Si -0.042 0.109 18.809", "Si -0.054 2.039 20.171", "Si 1.866 5.910 21.533", "Si 1.853 0.139 22.898", "Si 3.775 4.012 24.255", "Si 3.766 5.942 25.620", "Si 5.682 2.115 26.981", "Si 5.671 4.035 28.361", "Si -0.104 0.223 29.702", "Si 3.728 5.998 31.052", "Si 5.634 2.164 32.360", "Si 5.592 4.070 33.732", "Si 7.519 7.921 35.191", "Si -0.087 2.179 36.490", "N 3.578 6.345 38.157", "Si 3.678 2.133 31.073", "Si 5.658 6.005 32.397", "Si 5.685 0.262 33.710", "Si 7.479 4.094 35.115", "Si 6.884 6.008 36.453", "Si 1.914 1.972 37.838", "Si -0.107 5.998 31.052", "Si 1.786 2.157 32.519", "Si 1.755 4.158 33.821", "Si 3.828 0.282 35.126", "Si 3.728 2.248 36.426", "Si 6.656 0.350 38.307", "Si -0.097 2.150 31.076", "Si 1.809 6.033 32.421", "Si 1.809 7.895 33.875", "Si 3.700 4.208 35.161", "Si 4.190 6.114 36.537", "Si 5.117 3.243 38.095", "Ti 1.426 7.216 38.897", "Ti 6.598 0.339 42.920", "Si 1.199 7.280 43.559", "Si 7.377 6.491 40.824", "Si 0.462 1.098 40.896", "Ti 4.211 0.940 38.906", "Ti 1.984 1.892 42.933", "Si 4.291 1.124 43.567", "Si 2.760 0.344 40.935", "Si 3.528 2.652 40.840", "Ti 2.833 4.412 38.884", "Ti 0.431 4.969 42.916", "Si 2.739 4.201 43.565", "Si 1.233 3.440 40.888", "Si 1.990 5.746 40.940", "Ti 7.378 2.624 38.974", "Ti 5.049 3.426 42.931", "Si 7.362 2.660 43.544", "Si 5.821 1.851 40.894", "Si 6.584 4.187 40.890", "Ti 5.636 5.735 38.854", "Ti 3.519 6.509 42.979", "Si 5.827 5.740 43.565", "Si 4.279 4.950 40.955", "Si 5.058 7.250 40.942", "Si 0.400 4.950 38.201", "Ti 2.737 0.362 45.804", "Si 0.427 1.128 45.158", "Ti 5.817 1.901 45.801", "Si 3.510 2.668 45.167", "Ti 4.276 4.980 45.803", "Si 1.965 5.747 45.168", "Ti 1.195 3.441 45.799", "Si 6.590 4.202 45.159", "Ti 7.355 6.521 45.804", "Si 5.052 7.286 45.171", "Ti 0.411 1.151 49.815", "Si 2.718 0.386 50.505", "Si 1.189 7.301 47.814", "Si 1.960 1.910 47.817", "Ti 4.250 1.166 52.649", "Si 1.942 1.932 52.151", "Si 2.711 0.397 54.654", "Si 3.480 2.706 54.655", "Ti 3.492 2.691 49.815", "Si 5.798 1.926 50.507", "Si 4.270 1.141 47.815", "Si 5.038 3.451 47.819", "Ti 7.330 2.706 52.649", "Si 5.023 3.472 52.151", "Si 5.790 1.936 54.654", "Si 6.560 4.246 54.655", "Ti 1.952 5.770 49.815", "Si 4.259 5.006 50.506", "Si 2.728 4.221 47.814", "Si 3.499 6.531 47.819", "Ti 5.790 5.786 52.649", "Si 3.483 6.552 52.150", "Si 4.250 5.016 54.654", "Si 5.020 7.326 54.655", "Ti 6.572 4.231 49.816", "Si 1.179 3.466 50.506", "Si 7.348 2.681 47.813", "Si 0.419 4.990 47.818", "Ti 2.710 4.246 52.649", "Si 0.403 5.012 52.152", "Si 1.171 3.476 54.654", "Si 1.941 5.786 54.655", "Ti 5.031 7.311 49.817", "Si 7.338 6.546 50.507", "Si 5.809 5.761 47.814", "Si 6.580 0.371 47.820", "Ti 1.171 7.326 52.649", "Si 6.562 0.392 52.151", "Si 7.330 6.556 54.654", "Si 0.401 1.166 54.655"]}, "notes_on_the_results": {"warnings": ["At the interface r²SCAN puts N 0.24 eV lower as an interstitial, so the main values aren't those of its lowest site.", "In r²SCAN the fit leaves C49-TiSi₂ under a mean pressure of 8.3 GPa, which can move a misfitting dopant's energy there by tenths of an eV from a relaxed film's.", "Inside Si, r²SCAN puts N 0.14 eV lower as an interstitial, so the main value from there isn't counted from its lowest site.", "Inside C49-TiSi₂, r²SCAN puts N 0.19 eV lower as an interstitial, so the main value from there isn't counted from its lowest site."]}, "run_times": ["r²SCAN relaxation in our DFT code, 50 runs (176 to 352 atoms): 179 to 735 s each on 16 vCPUs (AMD EPYC).", "search of the dopant's sites with the learned potential PET-MAD (176 atoms): 1,022 s on 16 vCPUs (AMD EPYC).", "r²SCAN single point in our DFT code, 33 runs (2 to 352 atoms): 3 to 557 s each on 16 vCPUs (AMD EPYC, Intel Xeon).", "r²SCAN single point in our DFT code, 4 runs (177 to 352 atoms): 347 to 634 s each on 32 vCPUs (AMD EPYC).", "run in our DFT code that needed a larger machine (176 atoms): 528 s on 32 vCPUs (AMD EPYC).", "r²SCAN single point in our DFT code (176 atoms): 388 s on 60 vCPUs (AMD EPYC).", "HSE06 single point in our DFT code, 6 runs (176 to 177 atoms): 287 to 773 s each on 60 vCPUs (AMD EPYC, Intel Xeon).", "HSE06 single point in our DFT code, 6 runs (176 to 177 atoms): 314 to 391 s each on 32 vCPUs (AMD EPYC).", "HSE06 single point in our DFT code (2 atoms): 7 s on 16 vCPUs (AMD EPYC).", "r²SCAN band edges of a bulk crystal in our DFT code, 2 runs (2 atoms): 5 s each on 16 vCPUs (AMD EPYC).", "HSE06 band edges of a bulk crystal in our DFT code (2 atoms): 7 s on 16 vCPUs (AMD EPYC)."]}